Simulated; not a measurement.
{"formula": "Ra2UO4", "space_group": "Pbam", "property": "magnetic ground state among collinear orders", "method": {"name": "r²SCAN+U (U = 1 eV on uranium)", "program": "dft", "known_error": "On oxides and halides of Ce and uranium we have tested it on only two measured magnets, which are too few to give its error."}, "notes": ["The moments are spins alone, and a site's is that within a sphere whose radius is about 0.4 of its atom's shortest bond.", "A label such as O2 counts that element's sites, in the structure's order.", "The values with spin–orbit coupling rest on a further run, with no atom moved and the spins started along c. All the others leave it out. A small change in an actinide's spin doesn't show that the coupling matters little.", "Nearly all the compounds of Ra from which the hull is built are copies of like elements' compounds, so a missing competing phase is likelier than usual.", "The moments on uranium are the spins alone, without the orbital moment, which opposes the spin and is usually as large or larger. The real moments on uranium, and their order, may be quite different, or they may vanish.", "In our tests on UO₂, CeO₂ and CeF₃, the gap in r²SCAN+U was about 1 to 3 eV too narrow (against the measured gaps in Chen and Kaltsoyannis, J. Phys. Chem. C 126, 11426, 2022; Lukens et al., Chemical Science, 2023; and Itoh et al., Journal of Luminescence, 2009).", "With spin–orbit coupling a gap in r²SCAN+U is usually too narrow, so it needn't be nearer the real one than the gap without."], "caution": "Some of these results are doubtful; see the notes after them.", "values": {"magnetic_order": "antiferromagnetic", "kind_of_order_is_decided_in_this_method": false, "net_moment_μB_per_formula_unit": 0.0, "site_moments_μB": {"U": [1.62, -1.62], "O2": [0.04, -0.04]}, "with_spin_orbit": {"sizes_of_spin_moments_μB": {"U": 1.52}}, "without_it_on_the_same_k_points": {"sizes_of_spin_moments_μB": {"U": 1.62}}, "list_of_orders": [{"order": "the ground state's order (spins opposed in none of the U–U pairs at 3.75 Å, half at 6.47 Å and all at 6.66 Å)", "energy_meV_per_magnetic_atom": -0.4}, {"order": "parallel spins", "energy_meV_per_magnetic_atom": 0}, {"order": "spins opposed in none of the U–U pairs at 3.75 Å, half at 6.47 Å and none at 6.66 Å", "energy_meV_per_magnetic_atom": 0.0}, {"order": "spins opposed in none of the U–U pairs at 3.75 Å, all at 6.47 Å and none at 6.66 Å", "energy_meV_per_magnetic_atom": 0.1}, {"order": "spins opposed in all of the U–U pairs at 3.75 Å, half at 6.47 Å and all at 6.66 Å", "energy_meV_per_magnetic_atom": 7.5}]}, "structure": {"cell": {"a": 6.663, "b": 11.097, "c": 3.754}, "sites": [["Ra", "4g", 0.0584, 0.3232, 0], ["U", "2b", 0, 0, 0.5], ["O", "4g", 0.2036, 0.048, 0], ["O", "4h", 0.1333, 0.8207, 0.5]], "relaxed_in": "r²SCAN+U (U = 1 eV on uranium)", "starting_structure": "a guess, made by putting other elements into another crystal's structure, with its cell estimated from like compounds, by learned potentials and a fit to DFT's volumes"}, "ground_state": {"method": "r²SCAN+U", "program": "dft", "energy_above_hull_meV_per_atom": 6}, "notes_on_the_results": {"notes": ["By their coarse meshes of k-points, the list's energies can be several meV off.", "The magnetic order is undecided, since the lowest states are too close to rank with confidence. One of them has a net moment of 2.0 μB per formula unit, and the values are for another. Spins are parallel out to 3.75 Å, and opposed in half of the U–U pairs at 6.47 Å and in all at 6.66 Å. The spins form (100) layers 3.3 Å apart, two up and two down.", "This is the lowest state found from ten collinear starts. The list's distances and energies, per U, are from rougher runs with fewer k-points, on the structure relaxed from parallel spins. With the full k-points, and relaxed only where that promised a gain, this state lies 0.4 meV per U below parallel spins. Relaxing this order promised next to no gain, so its structure is the one to which the parallel start relaxed. The gap depends on the order: in r²SCAN+U and on the same k-points, another state, with a net moment of 2.0 μB per formula unit, has a gap that is 0.06 eV narrower. The list leaves out further states, from +3.6 up.", "The electrons with a U may settle in several states, and this is the lowest that a search found in this cell.", "The ground state's band edges weren't searched for again with spin–orbit coupling, so its gap with that may be too wide."]}}